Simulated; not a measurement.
{"formula": "C6H5OF", "space_group": "P2_1", "property": "effective masses", "method": {"name": "r²SCAN+rVV10 without spin–orbit coupling or phonons, as the bare bands' conductivity masses, averaged over each edge's carriers at 300 K", "program": "The DFT code and BoltzTraP2 26.3.1"}, "notes": ["A carrier's mass is the harmonic mean over directions.", "The distance to the next band is the least at one k-point, among the states within 0.1 eV of the edge.", "Coordinates of k are in the reciprocal axes of the conventional cell.", "The remaining notes are on the crystal's structure and ground state.", "In a crystal of molecules, the gap in r²SCAN+rVV10 was typically 35 to 45% narrower than by G₀W₀ in our tests."], "caution": "Some of these results are doubtful; see the notes after them.", "values": {"electron_mass_mₑ": 2.9, "electron_masses_by_direction_mₑ": {"along b": 1.4, "at 18° from a": 4.2, "at 18° from the normal to the ab plane": 12}, "electron_density_of_states_mass_mₑ": 4.3, "effective_density_of_conduction_states_at_300_K_per_cm3": 2.3e+20, "conduction_bottom_at": "zone-boundary point k = (0.5, 0, 0)", "distance_to_the_next_conduction_band_eV": 0.07, "hole_mass_mₑ": 8.3, "hole_masses_by_direction_mₑ": {"at 9° from [101]": 4.1, "along b": 12, "at 18° from [10−1]": 32}, "hole_density_of_states_mass_mₑ": 11, "effective_density_of_valence_states_at_300_K_per_cm3": 9.6e+20, "valence_top_at": "near k = (0.25, 0, −0.29)", "distance_to_the_next_valence_band_eV": 0.05}, "structure": {"cell": {"a": 5.565, "b": 4.995, "c": 8.952, "beta": 106.48}, "sites": [["C", "2a", 0.0375, 0, 0.3484], ["C", "2a", 0.0994, 0.8705, 0.8939], ["C", "2a", 0.1387, 0.3817, 0.2102], ["C", "2a", 0.197, 0.4969, 0.7587], ["C", "2a", 0.2061, 0.1958, 0.3308], ["C", "2a", 0.2717, 0.6773, 0.8801], ["H", "2a", 0.0859, 0.8555, 0.4426], ["H", "2a", 0.1493, 1.0133, 0.9889], ["H", "2a", 0.2735, 0.5303, 0.1981], ["H", "2a", 0.4573, 0.666, 0.9609], ["H", "2a", 0.4801, 0.0471, 0.4918], ["O", "2a", 0.4408, 0.2135, 0.4315], ["F", "2a", 0.361, 0.3063, 0.7434]], "relaxed_in": "r²SCAN+rVV10", "starting_structure": "a measured one from the Crystallography Open Database"}, "ground_state": {"method": "r²SCAN+rVV10", "program": "dft", "energy_above_hull_meV_per_atom": 235, "magnetic_order": "none"}, "notes_on_the_results": {"notes": ["The remaining notes are on the crystal's structure and ground state.", "Its volume ends 6% smaller than in the measured structure from which it began. The calculation leaves out thermal and zero-point expansion."], "on_the_method": {"known_error": "We have no test on crystals of molecules or on bands as narrow as its holes', whose masses depend strongly on the functional, and whose real carriers often hop as small polarons."}}, "run_times": {"this_property": ["r²SCAN+rVV10 single point with band energies, 5 runs (26 atoms, 36 k-points): from 13 s (bands at 74 k-points) to 21 s (bands at 320 k-points) on 16 vCPUs (AMD EPYC), summing to 83 s.", "r²SCAN+rVV10 single point with band energies (26 atoms, 36 k-points, bands at 1 k-point): 13 s on 4 vCPUs (Intel Xeon).", "BoltzTraP2, band interpolation and Boltzmann transport (26 atoms, 4 bands, 578 irreducible k-points): 5 s on 4 vCPUs (Intel Xeon).", "Together these used 23 vCPU-minutes."]}}